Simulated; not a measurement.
{"formula": "CrSb2F", "space_group": "I4/mmm", "property": "plasma frequency and Fermi velocity", "method": {"name": "r²SCAN", "program": "The DFT code and BoltzTraP2 26.3.1", "known_error": "In our tests on 28 metals, its plasma frequencies missed the measured ones by 13% in the median and were mostly too high, most of all in the magnets Fe and FeSn, at 1.7 and 2.6 times the measured."}, "notes": ["BoltzTraP2 interpolated the bands from 6006 irreducible k-points. The sums over the Fermi surface are at 300 K, without spin–orbit coupling. The plasma frequency is Drude's, unscreened. All electrons are taken to have one mean free path λ, which isn't calculated. Correlations that make electrons heavier are left out.", "These are the figures of the magnetic order that is given, and can change much with that order.", "The remaining notes are on the crystal's structure and ground state.", "r²SCAN can give a metal moments that are too large, or that the real one lacks, and can choose the wrong order."], "caution": "The crystal's structure or ground state is in some doubt; see the notes after the results.", "structure": {"cell": {"a": 4.499, "c": 7.215}, "sites": [["Cr", "2a", 0, 0, 0], ["Sb", "4d", 0, 0.5, 0.25], ["F", "2b", 0, 0, 0.5]], "relaxed_in": "r²SCAN", "starting_structure": "a calculated one from the Alexandria database"}, "values": {"plasma_frequency_eV": 3.48, "rms_fermi_velocity_1e5_m_per_s": 6.2, "resistivity_times_mean_free_path_1e-16_ohm_m2": 26.7, "lowest_plasma_frequency_eV": 2.78, "highest_plasma_frequency_eV": 3.78, "resistivity_times_mean_free_path_along_best_axis_1e-16_ohm_m2": 23.4, "resistivity_times_mean_free_path_along_worst_axis_1e-16_ohm_m2": 37.4}, "ground_state": {"method": "r²SCAN", "program": "dft", "energy_above_hull_meV_per_atom": 594, "magnetic_order": "antiferromagnetic"}, "notes_on_the_results": {"notes": ["The plasma frequency is 3.78 eV in the ab plane and 2.78 along c, with a root mean square of 3.48. On their own k-mesh, these sums have 0.22 states per eV and atom at the Fermi level.", "The resistivity times λ is 23.4 × 10⁻¹⁶ Ω m² in the ab plane and 37.4 along c, with a harmonic mean of 26.7.", "The remaining notes are on the crystal's structure and ground state.", "The crystal's relaxation began in space group Fm-3m with 4 atoms in the primitive cell, and didn't keep that symmetry.", "Against the structure on which the magnetic orders were first compared, the lowest one's relaxation strains the crystal by up to 8.3%."]}, "run_times": {"this_property": ["r²SCAN single point with band energies, 18 runs (8 atoms, 1,372 k-points, spin-polarised): from 13 s (bands at 65 k-points) to 33 s (bands at 759 k-points) on 16 vCPUs (AMD EPYC), summing to 7.2 min.", "BoltzTraP2, band interpolation and Boltzmann transport, 5 runs (8 atoms, 8 bands): from 6 s (65 irreducible k-points) to 32 s (2,277 irreducible k-points) on 4 vCPUs (AMD EPYC), summing to 61 s.", "BoltzTraP2, band interpolation and Boltzmann transport (8 atoms, 8 bands, 6,006 irreducible k-points): 3.5 min on 32 vCPUs (AMD EPYC).", "Together these used 3.9 vCPU-hours."]}}